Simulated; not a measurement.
{"series": "Reduction of Sn(IV) with 1 × chloride, at a net charge of q, to Sn(II), with a proton for each electron", "what_changes": "the net charge q, by protons", "about": "These values are gathered from the members' own records, and the series may have further members that aren't given here. A pair of members is compared in the methods that have both. The methods disagree on it if two put it in opposite orders, each by more than any stated margin, and it's otherwise too close to tell if one is within that margin. Signs are counted likewise. A percentage is null where the mean size is within the margin. Agreement between methods doesn't show that they're right.", "quantities": [{"quantity": "standard potential against the hydrogen electrode, in V, with 12 outer waters", "methods_and_checks": ["Single points in def2-TZVPD and SMD water, with any CCSD(T) in a local approximation (DLPNO) and near its basis limit, on B3LYP-D4's structures and vibrations of the lowest forms that a learned potential proposed, at 25 °C. Any CCSD(T) has ωB97M-V's outer waters. All methods share their arrangements, which scatter by about 6 kJ/mol a solute, so small differences between members may be chance. Against 76 potentials that were measured, or follow from measured constants, ωB97M-V's values with 12 outer waters were 0.20 V off on average (34% of their mean size), with a mean error of +0.12. The other methods' average misses were: PBE0-D3(BJ) 0.19, r²SCAN-D4 0.31, CCSD(T) 0.08 (on 12). Between like-charged cases that differ only in the ion or the ligand, the 104 changes were off by 35% of their measured mean size, and 96% of the 83 of 0.2 V or more had the right sign. Within one oxidation state, the 46 changes were off by 14% of their measured mean size, and 100% of the 35 of 0.2 V or more had the right sign. The check of ωB97M-V, whose marks were 0.3 V, 50% and 85%, was passed."], "members": [{"member": "q = 0", "note": "[SnCl(OH)₃(H₂O)₂] + 2 H⁺ + 2 e⁻ ⇌ [SnCl(OH)(H₂O)₂] + 2 H₂O.", "ωB97M-V": 0.11, "PBE0-D3(BJ)": 0.18, "r²SCAN-D4": 0.01, "CCSD(T)": 0.07}, {"member": "q = −1", "note": "[SnCl(OH)₄(H₂O)]⁻ + 2 H⁺ + 2 e⁻ ⇌ [SnCl(OH)₂]⁻ + 3 H₂O.", "ωB97M-V": 0.09, "PBE0-D3(BJ)": 0.21, "r²SCAN-D4": 0.04, "CCSD(T)": 0.07}], "agreement": {"margin": 0.05, "all methods": {"on_each_member's_sign": {"agree": 0, "disagree": 0, "too_close_to_tell": 2}, "on_each_pair's_order": {"agree": 0, "disagree": 0, "too_close_to_tell": 1}}, "PBE0-D3(BJ) against ωB97M-V": {"on_each_member's_sign": {"agree": 2, "disagree": 0}, "on_each_pair's_order": {"agree": 0, "disagree": 0, "too_close_to_tell": 1}, "mean_difference": 0.095, "mean_absolute_difference_as_percent_of_the_mean_size": 95.0, "mean_absolute_difference_in_changes_between_members_as_percent_of_their_mean_size": null}, "r²SCAN-D4 against ωB97M-V": {"on_each_member's_sign": {"agree": 0, "disagree": 0, "too_close_to_tell": 2}, "on_each_pair's_order": {"agree": 0, "disagree": 0, "too_close_to_tell": 1}, "mean_difference": -0.075, "mean_absolute_difference_as_percent_of_the_mean_size": 75.0, "mean_absolute_difference_in_changes_between_members_as_percent_of_their_mean_size": null}, "CCSD(T) against ωB97M-V": {"on_each_member's_sign": {"agree": 2, "disagree": 0}, "on_each_pair's_order": {"agree": 0, "disagree": 0, "too_close_to_tell": 1}, "mean_difference": -0.03, "mean_absolute_difference_as_percent_of_the_mean_size": 30.0, "mean_absolute_difference_in_changes_between_members_as_percent_of_their_mean_size": null}}}, {"quantity": "standard potential against the hydrogen electrode, in V, with no outer waters", "methods_and_checks": ["Single points in def2-TZVPD and SMD water, with any CCSD(T) in a local approximation (DLPNO) and near its basis limit, on B3LYP-D4's structures and vibrations of the lowest forms that a learned potential proposed, at 25 °C. Each species' form was chosen by ωB97M-V, allowing for outer waters, and so needn't be its lowest without them, or in another method. Against 76 potentials that were measured, or follow from measured constants, ωB97M-V's values with no outer waters were 0.47 V off on average (83% of their mean size), with a mean error of +0.43. The other methods' average misses were: PBE0-D3(BJ) 0.36, r²SCAN-D4 0.27, LC-ωPBE-D3(BJ) 0.44, CCSD(T) 0.29 (on 12). Between like-charged cases that differ only in the ion or the ligand, the 104 changes were off by 29% of their measured mean size, and 99% of the 83 of 0.2 V or more had the right sign. Within one oxidation state, the 46 changes were off by 18% of their measured mean size, and 100% of the 35 of 0.2 V or more had the right sign. The check of ωB97M-V, whose marks were 0.3 V, 50% and 85%, was missed."], "members": [{"member": "q = 0", "note": "[SnCl(OH)₃(H₂O)₂] + 2 H⁺ + 2 e⁻ ⇌ [SnCl(OH)(H₂O)₂] + 2 H₂O.", "ωB97M-V": 0.33, "PBE0-D3(BJ)": 0.4, "r²SCAN-D4": 0.23, "LC-ωPBE-D3(BJ)": 0.23, "CCSD(T)": 0.29}, {"member": "q = −1", "note": "[SnCl(OH)₄(H₂O)]⁻ + 2 H⁺ + 2 e⁻ ⇌ [SnCl(OH)₂]⁻ + 3 H₂O.", "ωB97M-V": 0.31, "PBE0-D3(BJ)": 0.39, "r²SCAN-D4": 0.22, "LC-ωPBE-D3(BJ)": 0.25, "CCSD(T)": 0.3}], "agreement": {"margin": 0.05, "all methods": {"on_each_member's_sign": {"agree": 2, "disagree": 0}, "on_each_pair's_order": {"agree": 0, "disagree": 0, "too_close_to_tell": 1}}, "PBE0-D3(BJ) against ωB97M-V": {"on_each_member's_sign": {"agree": 2, "disagree": 0}, "on_each_pair's_order": {"agree": 0, "disagree": 0, "too_close_to_tell": 1}, "mean_difference": 0.075, "mean_absolute_difference_as_percent_of_the_mean_size": 23.4, "mean_absolute_difference_in_changes_between_members_as_percent_of_their_mean_size": null}, "r²SCAN-D4 against ωB97M-V": {"on_each_member's_sign": {"agree": 2, "disagree": 0}, "on_each_pair's_order": {"agree": 0, "disagree": 0, "too_close_to_tell": 1}, "mean_difference": -0.095, "mean_absolute_difference_as_percent_of_the_mean_size": 29.7, "mean_absolute_difference_in_changes_between_members_as_percent_of_their_mean_size": null}, "LC-ωPBE-D3(BJ) against ωB97M-V": {"on_each_member's_sign": {"agree": 2, "disagree": 0}, "on_each_pair's_order": {"agree": 0, "disagree": 0, "too_close_to_tell": 1}, "mean_difference": -0.08, "mean_absolute_difference_as_percent_of_the_mean_size": 25.0, "mean_absolute_difference_in_changes_between_members_as_percent_of_their_mean_size": null}, "CCSD(T) against ωB97M-V": {"on_each_member's_sign": {"agree": 2, "disagree": 0}, "on_each_pair's_order": {"agree": 0, "disagree": 0, "too_close_to_tell": 1}, "mean_difference": -0.025, "mean_absolute_difference_as_percent_of_the_mean_size": 7.8, "mean_absolute_difference_in_changes_between_members_as_percent_of_their_mean_size": null}}}]}